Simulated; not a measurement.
{"formula": "Np2Sb", "space_group": "P6_3/mmc", "property": "Bader charges", "method": {"name": "r²SCAN, with Bader's analysis of the density", "program": "our DFT code", "known_error": "In our tests on over 100 crystals, our DFT code's and VASP's mean charges of an element differed by 0.01 e in the median, and by about 0.3 e at most, in perchlorates, where our DFT code's match a calculation with all the electrons."}, "notes": ["A Bader charge is not an oxidation state: in a salt it's usually smaller, and in an alloy it also counts how the atoms share the space.", "Our own script averages the atoms' charges, and gives any maximum of the density on a bond between two like atoms of a non-metal or metalloid to those atoms.", "Electrons between the atoms, as in an electride, count as an atom's unless the density has a maximum there.", "The values leave out spin–orbit coupling.", "The remaining notes are on the crystal's structure and ground state.", "A partly filled 5f shell has several states in r²SCAN, and a calculation can end in one that is up to 0.1 eV per atom above the lowest, with another gap and another ranking of the magnetic orders. In our tests, r²SCAN's volumes for metals with moments on uranium, plutonium or americium ran from 6% too small to 15% too large.", "The ground state's moments on neptunium are the spins alone, without the orbital moments that spin–orbit coupling brings. The real moments on neptunium, and their order, may be quite different, and in many such metals they vanish.", "DFT can miss strong correlation in the 5f bands of neptunium, so the real states at the Fermi level may be quite different."], "caution": "The crystal's structure or ground state is in some doubt; see the notes after the results.", "structure": {"cell": {"a": 3.593, "c": 11.816}, "sites": [["Np", "4f", "1/3", "2/3", 0.0545], ["Sb", "2b", 0, 0, 0.25]], "relaxed_in": "r²SCAN", "starting_structure": "a guess, made by putting other elements into another crystal's structure, and relaxing or resizing it with learned potentials"}, "values": {"mean_charges_e": {"Np": 0.34, "Sb": -0.69}, "mean_basin_volumes_Å3": {"Np": 19.6, "Sb": 26.8}}, "ground_state": {"method": "r²SCAN", "program": "our DFT code", "energy_above_hull_meV_per_atom": 372, "magnetic_order": "antiferromagnetic"}, "notes_on_the_results": {"notes": ["The remaining notes are on the crystal's structure and ground state.", "Another structure of this formula, one built by analogy in space group C2/m, lies 284 meV per atom below the crystal.", "Only some starts reach its moments, and DFT often gives such a metal moments that the real one lacks, so this one's may not be real.", "Spin–orbit coupling takes the ground state's density of states at the Fermi level from 1.47 to 1.93 per eV per atom. So large a change may come from a sharp peak, and is then unreliable.", "The moments vanish in a run with spin–orbit coupling, so the magnetic order that is given may exist only without it."]}, "run_times": {"this_property": ["Our DFT code, r²SCAN single point with Bader charges (6 atoms, 980 k-points, spin-polarised): 4.3 min on 4 vCPUs (Intel Xeon)."]}}